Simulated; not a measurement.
{"subject": "Diffusion of one Y adatom on Al(110)", "series": ["Adatoms on Al(110), in which the adatom changes", "Y adatoms on metals' fcc (110) faces, in which the substrate's metal changes"], "substrate": "The cell has Al₈₄ and one adatom, in 11.28 × 11.97 Å at 90°, and is 24.0 Å high. It was cut from the fcc crystal (a = 3.990 Å in r²SCAN+rVV10), with close-packed rows along x, and its lowest 36 atoms are held. The clean slab was relaxed in each semilocal method, also from one random shake, which found nothing lower by over 0.02 eV. No other reconstruction was tried, whatever the real face does.", "method": {"r²SCAN+rVV10": "Plane-wave PAW in the DFT code, with a cutoff of 450 eV (the middle of a smooth one), 3 × 3 k-points centred on Γ, Gaussian smearing of 0.15 eV extrapolated to zero, and a dipole correction. Spin is collinear, with a free moment. Each site and saddle is converged to 0.03 eV/Å on DFT's own forces, and each saddle's DFT curvature along its path is negative or nearly zero, unless a doubt says otherwise. Forces had an SCF tolerance of 1e-6 eV an atom, which is looser than the default. Each energy had the default, and the program's search for lower electronic states.", "PBEsol": "Converged in the same way at its own lattice constant (+0.6%), with a cutoff of 420 eV. r²SCAN+rVV10's points didn't give its barriers, so it had a search of its own, from those paths.", "RPBE": "Converged in the same way at its own lattice constant (+1.9%), with a cutoff of 420 eV. r²SCAN+rVV10's points didn't give its barriers, so it had a search of its own, from those paths.", "search": "The learned potential PET-MAD-S v1.6.0, corrected to this case's 20 r²SCAN+rVV10 points, proposed the structures. From 7 unlike places it found 1 site and traced 2 paths between sites, and 2 exchanges with one surface atom, of which DFT followed the lowest if it came within about 0.6 eV of the hops. Every energy here is DFT's, but which sites a saddle joins, and the stability of each point in other directions, rest on that corrected potential.", "left_out": "The energies have no zero-point or thermal part, and no spin–orbit coupling. The cell is neutral, and the surface has no defects but those named."}, "known_errors": ["Against 87 measured barriers on flat faces, mostly of metals, r²SCAN+rVV10's median error is 26% (0.08 eV), more often too high than too low, which misses our mark of 20%. Between cases that share an adatom or a substrate and differ by over 0.1 eV, it has the right order in 169 of 186 pairs, with a mean error of 47% of the mean difference. The measurements have errors too, and those of different laboratories sometimes differ severalfold. On the 67 that all three have, the median errors are 25% in r²SCAN+rVV10, 26% in PBEsol and 19% in RPBE.", "Against 26 measured adsorption energies of metal atoms, nearly all on metals, r²SCAN+rVV10's median error is 26% (0.53 eV; always guessing the measured median gives 15%), and it binds too strongly in 21. That misses our mark of 10%.", "A harder search from other starts, begun on another potential, was made for 24 random cases of this sort. It changed none of 31 barriers by over 0.03 eV, and 2 more had a value in only one of the searches. Rearranged structures are only met by chance, and it met one over 0.1 eV below the usual search's lowest in 1 of those cases. In one its lowest site was 1.6 eV (20%) higher.", "In 15 random cases on flat metals, two more layers with a finer k-mesh and more vacuum changed barriers by a mean of 0.01 eV (2% of their mean size) and at most 0.03 eV, and adsorption energies by a mean of 0.04 eV (1% or less of their mean size) and at most 0.14 eV. In 1 case the larger cell gave no barrier. In one more the two cells' lowest sites were unlike structures, 2.8 eV apart.", "In 11 random cases on flat metals, a wider cell changed barriers by a mean of 0.01 eV (3% of their mean size) and at most 0.07 eV, and adsorption energies by a mean of 0.04 eV (1% of their mean size) and at most 0.11 eV. In one more the two cells' lowest sites were unlike structures, 1.1 eV apart."], "meanings": "An adsorption energy is from the clean slab and the free atom, and is negative where the atom binds. A barrier for hopping is the highest saddle on the lowest route that was found from the adatom's lowest site to a copy of it, less that site's energy. A structure counts as rearranged, and not as a site, if an atom of the slab has left its place, or if the adatom lies over 2 Å below where it would touch the slab from above (by covalent radii). In an exchange the adatom takes a surface atom's place, and that atom becomes the adatom. Its barrier also counts from the lowest site.", "doubts": ["Some of these results are doubtful; see the notes after them."], "energies_eV": {"barrier for hopping, in the easiest direction": {"r²SCAN+rVV10": 0.338}, "barrier for hopping, in any other direction": {"r²SCAN+rVV10": 1.738, "PBEsol": 1.647, "RPBE": 1.51}, "barrier for exchange with a surface atom": {"r²SCAN+rVV10": 0.244, "PBEsol": 0.158, "RPBE": 0.174}, "adsorption energy": {"r²SCAN+rVV10": -4.631, "PBEsol": -4.858, "RPBE": -4.109}, "energy after an exchange, from the adatom's lowest site": {"r²SCAN+rVV10": -1.023}, "adsorption energy in the rearranged structure": {"r²SCAN+rVV10": -5.654}}, "not_found": ["The barrier for hopping in the easiest direction isn't given in PBEsol, as PBEsol's lowest route shares its saddle with a downhill exchange, so the atom may be trapped on the way. That route's top lies 0.16 eV above the site.", "The barrier for hopping in the easiest direction isn't given in RPBE, as RPBE's lowest route shares its saddle with a downhill exchange, so the atom may be trapped on the way. That route's top lies 0.17 eV above the site."], "agreement_between_methods": ["The adsorption energy spans 0.749 eV among these 3 methods, or 17% of their mean size.", "They agree on the sign of each energy that more than one of them gives."], "rates_per_second": {"about": "At 25, 100, 250 and 400 °C, for crossing one copy of that saddle from the site that its barrier counts from, by transition-state theory with no tunnelling or recrossing. Every method takes r²SCAN+rVV10's prefactors, which treat the adatom alone, on a held slab, as a quantum harmonic oscillator. The prefactors haven't been checked against measurements, and an error of 0.1 eV in a barrier changes a rate 49-fold at 25 °C and 5.6-fold at 400 °C.", "hopping, in the easiest direction": {"prefactor": "2.3e12, 2.3e12, 2.3e12, 2.3e12 (from vibrations of 2.6, 3.8 and 4.5 THz at the site, and 4.3 and 4.6 THz across the saddle)", "r²SCAN+rVV10": "4.5e6, 6.3e7, 1.3e9, 6.9e9"}, "hopping, in any other direction": {"prefactor": "3.3e12, 3.3e12, 3.3e12, 3.3e12 (from vibrations of 2.6, 3.8 and 4.5 THz at the site, and 3.5 and 4.0 THz across the saddle)", "r²SCAN+rVV10": "1.4e-17, 1.1e-11, 5.9e-5, 3.2e-1", "PBEsol": "4.8e-16, 1.9e-10, 4.5e-4, 1.5e0", "RPBE": "9.9e-14, 1.3e-8, 9.3e-3, 1.6e1", "fastest_over_slowest": "7.1e3, 1.2e3, 1.6e2, 51"}, "exchange with a surface atom": {"prefactor": "2.3e12, 2.3e12, 2.3e12, 2.3e12 (assumed to be that for hopping in the easiest direction, so these rates may be tenfold off or more)", "note": "The barrier is under 3 kT from 400 °C in PBEsol and RPBE. The motion is then no longer by separate hops, and the rate is only a scale.", "r²SCAN+rVV10": "1.8e8, 1.2e9, 1.0e10, 3.5e10", "PBEsol": "5.0e9, 1.7e10, 7.0e10, 1.5e11", "RPBE": "2.7e9, 1.0e10, 4.9e10, 1.2e11", "fastest_over_slowest": "28, 15, 6.7, 4.4"}}, "routes_in_r²SCAN+rVV10": {"barrier for hopping, in the easiest direction": "The route runs along the close-packed rows. On the corrected potential the route has 1 move, of 2.8 Å, and advances by (-2.8, 0.0) Å.", "barrier for hopping, in any other direction": "The route runs across the close-packed rows. On the corrected potential the route has 1 move, of 4.0 Å, and advances by (0.0, -4.0) Å.", "barrier for exchange with a surface atom": "On the corrected potential the Al atom that is pushed out ends 5.3 Å from where the adatom was, across the close-packed rows."}, "sites_and_saddles_in_r²SCAN+rVV10": {"lowest site": {"place": "a hollow of the trough", "nearest_neighbours_A": "5 Al at 2.96", "height_over_the_clean_slab's_outermost_atom_A": 1.72, "most_displaced_atom_of_the_slab": "Al, by 0.16 Å", "adatom's_Bader_charge_e": 1.24, "adatom's_Hirshfeld_moment_muB": 0.0, "change_in_the_work_function_eV": -0.7, "atoms_around_the_adatom_A": "Y 0.00 0.00 0.00; Al 0.00 0.00 -2.96; Al -1.46 -2.04 -1.58; Al 1.46 2.04 -1.58; Al 1.46 -2.04 -1.58; Al -1.46 2.04 -1.58; Al 2.81 0.00 -2.95; Al -2.81 0.00 -2.96"}, "saddle of the hop in the easiest direction": {"energy_over_the_lowest_site_eV": 0.338, "place": "a long bridge, in the trough", "nearest_neighbours_A": "2 Al at 2.79, 2 Al at 3.05", "height_over_the_clean_slab's_outermost_atom_A": 1.43, "most_displaced_atom_of_the_slab": "Al, by 0.44 Å", "adatom's_Bader_charge_e": 1.27, "adatom's_Hirshfeld_moment_muB": 0.0, "change_in_the_work_function_eV": -0.55, "adatom's_rough_share_of_the_motion_along_the_path": 0.73, "atoms_around_the_adatom_A": "Y 0.00 0.00 0.00; Al 0.00 2.42 -1.38; Al 0.00 -2.42 -1.37; Al -1.36 0.00 -2.73; Al 1.36 0.00 -2.73; Al -2.74 -1.90 -1.32; Al 2.74 -1.90 -1.32; Al 2.74 1.91 -1.32; Al -2.74 1.91 -1.32"}, "saddle of the hop in another direction": {"energy_over_the_lowest_site_eV": 1.738, "place": "a short bridge, on a row", "nearest_neighbours_A": "2 Al at 2.78", "height_over_the_clean_slab's_outermost_atom_A": 2.23, "most_displaced_atom_of_the_slab": "Al, by 0.34 Å", "adatom's_Hirshfeld_moment_muB": 0.08, "cell's_moment_muB": 0.08, "change_in_the_work_function_eV": -0.7, "adatom's_rough_share_of_the_motion_along_the_path": 0.82, "atoms_around_the_adatom_A": "Y 0.00 0.00 0.00; Al -1.74 0.00 -2.17; Al 1.74 0.00 -2.17; Al 0.00 -1.84 -3.28; Al 0.00 1.84 -3.28; Al -1.42 -3.93 -2.16; Al 1.42 -3.93 -2.16; Al -1.42 3.93 -2.16; Al 1.42 3.93 -2.16"}, "saddle of the exchange": {"energy_over_the_lowest_site_eV": 0.244, "nearest_neighbours_A": "1 Al at 2.88, 1 Al at 2.93, 1 Al at 2.94, 1 Al at 3.05, 1 Al at 3.22, 1 Al at 3.28", "height_over_the_clean_slab's_outermost_atom_A": 1.48, "most_displaced_atom_of_the_slab": "Al, by 1.00 Å, with its neighbours 1 Al at 2.64, 1 Al at 2.69, 1 Al at 2.84, 1 Y at 2.93 Å", "adatom's_Bader_charge_e": 1.31, "adatom's_Hirshfeld_moment_muB": 0.0, "change_in_the_work_function_eV": -0.56, "adatom's_rough_share_of_the_motion_along_the_path": 0.33, "atoms_around_the_adatom_A": "Y 0.00 0.00 0.00; Al -0.77 2.39 -1.42; Al -0.78 -2.64 -1.01; Al 0.74 0.21 -2.84; Al 2.08 -1.75 -1.38; Al 2.06 2.09 -1.33; Al -2.01 0.18 -2.59; Al -3.47 -1.83 -1.43"}, "end of the exchange": {"energy_over_the_lowest_site_eV": -1.023, "nearest_neighbours_A": "1 Al at 2.95, 1 Al at 3.00, 1 Al at 3.01, 1 Al at 3.05, 1 Al at 3.07, 1 Al at 3.08, 1 Al at 3.09, 1 Al at 3.23", "height_over_the_clean_slab's_outermost_atom_A": 0.57, "most_displaced_atom_of_the_slab": "Al, by 3.22 Å, with its neighbours 1 Al at 2.56, 1 Al at 2.74, 1 Al at 2.79, 1 Al at 2.80, 1 Y at 2.95 Å", "place": "in the place of the atom that it pushed out", "adatom's_Hirshfeld_moment_muB": 0.0, "change_in_the_work_function_eV": -0.07, "atoms_around_the_adatom_A": "Y 0.00 0.00 0.00; Al -1.87 -2.10 0.89; Al 2.94 0.11 -0.58; Al -2.97 0.06 -0.49; Al 1.46 -1.84 -1.94; Al -1.53 -1.88 -1.88; Al -1.51 2.04 -1.76; Al 1.40 2.08 -1.82; Al -0.06 0.11 -3.22; Al 0.03 -3.59 -0.41; Al -0.05 4.03 -0.53"}}, "in_the_other_searches": {"PBEsol": {"lowest site": {"place": "a hollow of the trough", "nearest_neighbours_A": "1 Al at 2.93, 2 Al at 2.95, 2 Al at 2.96", "size_of_the_adatom's_moment_muB": 0.0}, "saddle of the easiest hop": {"nearest_neighbours_A": "1 Al at 2.87, 2 Al at 2.91, 1 Al at 3.04, 1 Al at 3.19, 1 Al at 3.20", "size_of_the_adatom's_moment_muB": 0.0}}, "RPBE": {"lowest site": {"place": "a hollow of the trough", "nearest_neighbours_A": "1 Al at 2.98, 4 Al at 3.00", "size_of_the_adatom's_moment_muB": 0.0}, "saddle of the easiest hop": {"nearest_neighbours_A": "1 Al at 2.92, 1 Al at 2.96, 1 Al at 2.98, 1 Al at 3.06, 1 Al at 3.24, 1 Al at 3.26", "size_of_the_adatom's_moment_muB": 0.0}}}, "clean_surface": {"work_function_eV": {"r²SCAN+rVV10": 4.03, "PBEsol": 4.01, "RPBE": 3.91}}, "free_atom": {"moment_muB": {"r²SCAN+rVV10": 1.0, "PBEsol": 1.0, "RPBE": 1.0}}, "notes_on_the_results": {"doubts": ["The search met a structure in which the atom has gone beneath the surface, or displaced or reacted with its atoms, and which is 1.02 eV lower in r²SCAN+rVV10, 0.98 eV lower in PBEsol and 0.95 eV lower in RPBE. So any barriers are those of a metastable adatom. In r²SCAN+rVV10 that structure is the exchange's end."]}, "run_times": ["r²SCAN+rVV10 relaxation of a bulk metal in the DFT code (1 atoms): 7 s on 8 vCPUs (AMD EPYC).", "r²SCAN+rVV10 relaxation of a clean slab (84 atoms): 137 s on 16 vCPUs (AMD EPYC).", "search for sites and paths on the learned potential PET-MAD-S v1.6.0 (85 atoms): 309 s on 8 vCPUs (AMD EPYC).", "r²SCAN+rVV10 single points that steer the search in the DFT code, 4 runs (85 atoms): 14 to 21 s each on one H100.", "search for sites and paths on the learned potential PET-MAD-S v1.6.0, corrected to the DFT points so far, 9 runs (85 atoms): 258 to 751 s each on 8 vCPUs (AMD EPYC, Intel Xeon).", "r²SCAN+rVV10 points that settle a minimum, and its search for lower states, in the DFT code, 2 runs (85 atoms): 44 to 45 s each on one H100.", "r²SCAN+rVV10 points that settle a saddle, and its search for lower states, in the DFT code, 3 runs (85 atoms): 48 to 51 s each on one H100.", "r²SCAN+rVV10 single point of a clean slab, with the search for lower states, in the DFT code (84 atoms): 140 s on 16 vCPUs (AMD EPYC).", "r²SCAN+rVV10 states of a free atom in the DFT code (1 atoms): 132 s on 8 vCPUs (Intel Xeon).", "r²SCAN+rVV10 single points for the adatom's vibrations in the DFT code, 3 runs (85 atoms): 18 to 46 s each on one H100.", "PBEsol relaxation of a bulk metal in the DFT code (1 atoms): 5 s on 8 vCPUs (AMD EPYC).", "PBEsol relaxation of a clean slab, 2 runs (84 atoms): 12 to 55 s each on 16 vCPUs (AMD EPYC).", "PBEsol single point of a clean slab, with the search for lower states, in the DFT code (84 atoms): 99 s on 16 vCPUs (AMD EPYC).", "PBEsol states of a free atom in the DFT code (1 atoms): 35 s on 8 vCPUs (Intel Xeon).", "PBEsol points that settle a minimum, and its search for lower states, in the DFT code, 3 runs (85 atoms): 33 to 36 s each on one H100.", "PBEsol points that settle a saddle, and its search for lower states, in the DFT code, 3 runs (85 atoms): 32 to 61 s each on one H100.", "PBEsol single points that steer the search in the DFT code (85 atoms): 10 s on one H100.", "RPBE relaxation of a bulk metal in the DFT code (1 atoms): 6 s on 8 vCPUs (AMD EPYC).", "RPBE relaxation of a clean slab, 2 runs (84 atoms): 13 to 66 s each on 16 vCPUs (AMD EPYC).", "RPBE single point of a clean slab, with the search for lower states, in the DFT code (84 atoms): 122 s on 16 vCPUs (AMD EPYC).", "RPBE states of a free atom in the DFT code (1 atoms): 20 s on 8 vCPUs (AMD EPYC).", "RPBE points that settle a minimum, and its search for lower states, in the DFT code, 3 runs (85 atoms): 27 to 28 s each on one H100.", "RPBE points that settle a saddle, and its search for lower states, in the DFT code, 4 runs (85 atoms): 33 to 38 s each on one H100.", "RPBE single points that steer the search in the DFT code (85 atoms): 12 s on one H100."]}